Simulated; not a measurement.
{"formula": "BaCaMnTe3", "space_group": "Pnma", "property": "phonon spectrum", "method": {"name": "harmonic phonons by finite displacements in r²SCAN+rVV10", "program": "The DFT code for the forces and phonopy 4.13 for the interpolation, with our own scripts for the force constants and sums", "known_error": "In our tests of r²SCAN on magnetic insulators, mostly with a U, the highest optical frequency at Γ, without any longitudinal shift, was typically 1% from the measured one and at worst 35% (17 crystals), and the entropy, which lacks the spins' part, up to 22% too low (4)."}, "notes": ["The force constants are from frozen waves at 8 distinct wavevectors, on a superlattice that is at least 8 Å across.", "Its magnetic state has less symmetry than its space group, as has any distortion that comes with it, which can split modes, and where it makes two kinds of one named point, the softer is listed.", "The LO–TO splitting is from Born charges and ε∞ found by perturbation theory with PBEsol+U, on the crystal as relaxed in PBEsol+U, with a U of 3.9 eV on Mn, so the longitudinal modes and the highest frequency are less sure than the rest.", "On a superlattice under 10 Å across the displacements may be off by 5% or more, since it has few of the long waves on which they rest.", "The sums over the modes are given whether or not the crystal survives to each temperature, and leave out anharmonicity, thermal expansion and the spins' part.", "An instability between the calculated wavevectors could be missed, as could a weak one to a uniform strain.", "The Debye temperature is that of a Debye spectrum with the same mean frequency, and can lie far from the usual one, which rests on the sound waves.", "The dispersion's lines are in the reciprocal axes of the conventional cell, and run from Γ up to the wave that doubles the primitive cell. A point with * is interpolated, which is least sure for the lowest branches, and can make a real mode imaginary. At ζ = 0 the longitudinal modes have their shift for that direction. On a superlattice under 10 Å across, a low mode with * can be off by half or more, as one was in our test of HfVGe. The moments make some equivalent directions unlike. Each line is only one of those, and its indices don't say which.", "Wavevectors q are in the reciprocal axes of the conventional cell.", "The values leave out spin–orbit coupling.", "The remaining notes are on the crystal's structure and ground state.", "Without a U, the gap in r²SCAN+rVV10 of a compound with moments on an open d shell can be several times too narrow.", "r²SCAN+rVV10 can choose the wrong magnetic order, or give one to a crystal that really has none."], "values": {"has_imaginary_modes": false, "highest_frequency_cm-1": 224, "optical_frequencies_at_gamma_cm-1": [22, 25, 34, 34, 35, 41, 42, 48, 52, 52, 53, 55, 55, 55, 58, 58, 59, 63, 63, 67, 67, 68, 69, 72, 72, 74, 82, 89, 89, 90, 90, 92, 94, 95, 96, 98, 99, 103, 104, 108, 109, 110, 110, 112, 115, 115, 115, 117, 122, 123, 126, 128, 131, 132, 138, 147, 154, 193, 193, 193, 193, 199, 200, 201, 207, 211, 216, 217, 224], "frequencies_at_zone_boundary_cm-1": {"q = (0, 0, 1/2)": [13, 13, 18, 18, 30, 30, 31, 31, 41, 41, 47, 47, 51, 51, 52, 52, 58, 58, 61, 61, 63, 63, 68, 68, 68, 68, 72, 72, 84, 84, 88, 88, 89, 89, 91, 91, 96, 96, 99, 99, 104, 104, 110, 110, 111, 111, 115, 115, 117, 117, 122, 122, 126, 126, 132, 132, 137, 137, 155, 155, 193, 193, 193, 193, 200, 200, 205, 205, 214, 214, 224, 224], "q = (1/2, 0, 0)": [21, 21, 35, 35, 37, 37, 39, 39, 41, 41, 44, 44, 45, 45, 57, 57, 61, 61, 62, 62, 66, 66, 69, 69, 72, 72, 76, 76, 78, 78, 81, 81, 87, 87, 89, 89, 90, 90, 95, 95, 107, 107, 107, 107, 108, 108, 109, 109, 117, 117, 119, 119, 129, 129, 134, 134, 150, 150, 154, 154, 193, 193, 193, 193, 201, 201, 204, 204, 219, 219, 221, 221], "q = (1/2, 0, 1/2)": [21, 21, 34, 34, 36, 36, 37, 37, 41, 41, 44, 44, 51, 51, 55, 55, 62, 62, 64, 64, 65, 65, 68, 68, 69, 69, 73, 73, 80, 80, 81, 81, 90, 90, 90, 90, 91, 91, 92, 92, 107, 107, 108, 108, 108, 108, 108, 108, 117, 117, 119, 119, 130, 130, 132, 132, 151, 151, 153, 153, 193, 193, 193, 193, 201, 201, 204, 204, 220, 220, 220, 220], "q = (1/2, 1/2, 0)": [45, 45, 45, 45, 48, 48, 48, 48, 58, 58, 58, 58, 61, 61, 61, 61, 70, 70, 71, 71, 74, 74, 74, 74, 75, 75, 75, 75, 89, 89, 89, 89, 96, 96, 96, 96, 102, 102, 102, 102, 105, 105, 105, 105, 110, 110, 110, 110, 117, 117, 117, 117, 136, 136, 136, 136, 143, 143, 143, 143, 190, 190, 190, 190, 199, 199, 199, 199, 208, 208, 208, 208], "q = (0, 1/2, 1/2)": [46, 46, 49, 49, 53, 53, 54, 54, 58, 58, 59, 59, 62, 62, 64, 64, 66, 66, 69, 69, 73, 73, 74, 74, 79, 79, 81, 81, 86, 86, 87, 87, 88, 88, 91, 91, 102, 102, 102, 102, 104, 104, 104, 104, 107, 107, 111, 111, 115, 115, 117, 117, 125, 125, 141, 141, 143, 143, 155, 155, 189, 189, 191, 191, 198, 198, 200, 200, 204, 204, 213, 213], "q = (1/2, 1/2, 1/2)": [46, 46, 46, 46, 47, 47, 47, 47, 59, 59, 59, 59, 63, 63, 63, 63, 68, 68, 68, 68, 74, 74, 74, 74, 77, 77, 77, 77, 89, 89, 89, 89, 95, 95, 96, 96, 102, 102, 102, 102, 106, 106, 106, 106, 110, 110, 110, 110, 117, 117, 117, 117, 136, 136, 136, 136, 143, 143, 143, 143, 190, 190, 190, 190, 199, 199, 199, 199, 208, 208, 208, 208], "q = (0, 1/2, 0)": [46, 46, 48, 48, 52, 52, 55, 55, 56, 56, 61, 61, 63, 63, 63, 63, 66, 66, 70, 70, 71, 71, 76, 76, 78, 78, 79, 79, 87, 87, 87, 87, 89, 89, 90, 90, 102, 102, 103, 103, 103, 103, 105, 105, 107, 107, 111, 111, 114, 114, 117, 117, 125, 125, 141, 141, 143, 143, 155, 155, 189, 189, 191, 191, 198, 198, 200, 200, 204, 204, 213, 213]}, "dispersion_cm-1": {"(ζ, 0, 0)": {"ζ = 0": [0, 0, 0, 22, 25, 34, 34, 35, 41, 42, 48, 52, 53, 53, 55, 55, 55, 58, 58, 59, 63, 63, 67, 67, 68, 69, 72, 72, 74, 82, 89, 89, 90, 90, 92, 94, 95, 98, 99, 99, 103, 104, 108, 110, 110, 111, 112, 115, 115, 117, 122, 123, 124, 128, 131, 132, 137, 147, 149, 154, 193, 193, 193, 193, 200, 200, 201, 207, 216, 217, 221, 224], "ζ = 1/4*": [12, 18, 23, 29, 30, 35, 36, 37, 40, 41, 45, 48, 49, 50, 52, 57, 60, 60, 62, 62, 64, 65, 68, 69, 69, 70, 72, 73, 76, 76, 85, 89, 89, 90, 91, 92, 93, 93, 96, 96, 105, 106, 106, 109, 109, 109, 110, 114, 115, 116, 120, 123, 127, 129, 130, 133, 144, 149, 151, 154, 193, 193, 193, 193, 200, 201, 202, 206, 218, 218, 220, 223], "ζ = 1/2": [21, 21, 35, 35, 37, 37, 39, 39, 41, 41, 44, 44, 45, 45, 57, 57, 61, 61, 62, 62, 66, 66, 69, 69, 72, 72, 76, 76, 78, 78, 81, 81, 87, 87, 89, 89, 90, 90, 95, 95, 107, 107, 107, 107, 108, 108, 109, 109, 117, 117, 119, 119, 129, 129, 134, 134, 150, 150, 154, 154, 193, 193, 193, 193, 201, 201, 204, 204, 219, 219, 221, 221]}, "(0, ζ, 0)": {"ζ = 0": [0, 0, 0, 22, 25, 34, 34, 35, 41, 42, 48, 52, 53, 53, 55, 55, 55, 58, 58, 59, 63, 63, 67, 67, 68, 69, 72, 72, 74, 82, 89, 90, 90, 90, 92, 94, 95, 96, 99, 99, 103, 104, 108, 110, 110, 112, 115, 115, 115, 117, 122, 123, 126, 128, 131, 132, 138, 143, 147, 154, 193, 193, 193, 199, 200, 201, 207, 207, 211, 216, 217, 224], "ζ = 1/4*": [27, 33, 38, 43, 43, 47, 51, 51, 52, 54, 54, 56, 57, 58, 60, 61, 62, 63, 63, 67, 68, 70, 70, 71, 73, 75, 76, 80, 82, 84, 85, 85, 88, 90, 92, 92, 101, 102, 102, 105, 105, 107, 108, 109, 109, 111, 113, 114, 115, 116, 118, 120, 127, 128, 132, 132, 133, 135, 147, 151, 192, 193, 195, 197, 199, 201, 201, 206, 210, 211, 212, 215], "ζ = 1/2": [46, 46, 48, 48, 52, 52, 55, 55, 56, 56, 61, 61, 63, 63, 63, 63, 66, 66, 70, 70, 71, 71, 76, 76, 78, 78, 79, 79, 87, 87, 87, 87, 89, 89, 90, 90, 102, 102, 103, 103, 103, 103, 105, 105, 107, 107, 111, 111, 114, 114, 117, 117, 125, 125, 141, 141, 143, 143, 155, 155, 189, 189, 191, 191, 198, 198, 200, 200, 204, 204, 213, 213]}, "(0, 0, ζ)": {"ζ = 0": [0, 0, 0, 22, 25, 34, 34, 35, 41, 42, 48, 52, 53, 53, 55, 55, 55, 58, 58, 59, 63, 63, 67, 67, 68, 69, 72, 72, 74, 83, 89, 89, 90, 90, 92, 94, 96, 98, 99, 101, 103, 104, 108, 109, 110, 110, 115, 115, 115, 117, 122, 123, 126, 127, 131, 132, 135, 138, 154, 154, 193, 193, 193, 193, 199, 200, 203, 207, 211, 216, 224, 224], "ζ = 1/4*": [7, 9, 15, 18, 27, 28, 33, 41, 41, 41, 43, 49, 52, 52, 53, 53, 57, 58, 59, 62, 63, 63, 66, 67, 68, 71, 71, 73, 77, 84, 89, 89, 89, 90, 91, 92, 96, 97, 99, 100, 104, 104, 109, 110, 110, 111, 115, 115, 115, 117, 122, 122, 126, 127, 132, 132, 136, 138, 154, 155, 193, 193, 193, 193, 199, 200, 203, 206, 212, 215, 224, 224], "ζ = 1/2": [13, 13, 18, 18, 30, 30, 31, 31, 41, 41, 47, 47, 51, 51, 52, 52, 58, 58, 61, 61, 63, 63, 68, 68, 68, 68, 72, 72, 84, 84, 88, 88, 89, 89, 91, 91, 96, 96, 99, 99, 104, 104, 110, 110, 111, 111, 115, 115, 117, 117, 122, 122, 126, 126, 132, 132, 137, 137, 155, 155, 193, 193, 193, 193, 200, 200, 205, 205, 214, 214, 224, 224]}}, "density_of_states": {"bin_width_cm-1": 20, "percent_of_modes": [0, 4, 16, 18, 13, 18, 8, 4, 0, 8, 9, 0]}, "mean_frequency_cm-1": 105, "mean_frequency_by_element_cm-1": {"Ba": 82, "Ca": 116, "Mn": 164, "Te": 90}, "debye_temperature_of_the_mean_frequency_K": 202, "widest_gap_cm-1": 34, "branch_groups": [{"branches": 60, "range_cm-1": [0, 155], "kinetic_energy_percent": {"Te": 55, "Ba": 20, "Ca": 20}}, {"branches": 12, "range_cm-1": [189, 224], "kinetic_energy_percent": {"Mn": 70, "Te": 27}}], "zero_point_energy_meV_per_atom": 19.6, "vibrational_free_energy_meV_per_atom": {"50 K": 18, "100 K": 10, "200 K": -19, "298 K": -61, "600 K": -233, "1000 K": -520}, "vibrational_entropy_J_per_K_mol_atoms": {"50 K": 8.6, "100 K": 20.4, "200 K": 35.8, "298 K": 45.3, "600 K": 62.5, "1000 K": 75.2}, "isochoric_heat_capacity_J_per_K_mol_atoms": {"50 K": 13.3, "100 K": 20.3, "200 K": 23.6, "298 K": 24.3, "600 K": 24.8, "1000 K": 24.9}, "isochoric_specific_heat_at_298_K_J_per_g_K": 0.237, "mean_on_site_force_constant_N_per_m": {"Ba": 61, "Ca": 34, "Mn": 99, "Te": 76}, "rms_displacement_along_one_axis_at_298_K_Å": {"Ba": 0.12, "Ca": 0.139, "Mn": 0.12, "Te": 0.121}, "rms_displacement_along_one_axis_at_0_K_Å": {"Ba": 0.042, "Ca": 0.063, "Mn": 0.05, "Te": 0.043}, "rms_displacement_by_axis_at_298_K_Å": {"Ba": {"a": 0.116, "b": 0.12, "c": 0.122}, "Ca": {"a": 0.139, "b": 0.134, "c": 0.145}, "Mn": {"a": 0.118, "b": 0.119, "c": 0.122}, "Te": {"a": 0.115, "b": 0.129, "c": 0.12}}}, "structure": {"cell": {"a": 9.483, "b": 4.467, "c": 18.892}, "sites": [["Ba", "4c", 0.2423, 0.25, 0.036], ["Ca", "4c", 0.068, 0.25, 0.7798], ["Mn", "4c", 0.1339, 0.25, 0.3602], ["Te", "4c", 0.0088, 0.25, 0.6031], ["Te", "4c", 0.1961, 0.25, 0.2227], ["Te", "4c", 0.3923, 0.25, 0.4158]], "relaxed_in": "r²SCAN+rVV10", "starting_structure": "a calculated one from the Open Quantum Materials Database"}, "ground_state": {"method": "r²SCAN+rVV10", "program": "dft", "energy_above_hull_meV_per_atom": 71, "magnetic_order": "antiferromagnetic"}, "notes_on_the_results": {"notes": ["The optical frequencies at Γ are without the shift of the longitudinal modes, which takes none above the highest.", "The zone's boundary is listed only where a wave doubles the cell. The softest mode there has 63% of its kinetic energy on Te and 23% on Ba, and moves the atoms mostly along b.", "The forces are those of its calculated antiferromagnetic order at 0 K."]}, "run_times": {"this_property": ["r²SCAN+rVV10 single point, 163 runs (spin-polarised): from 81 s (48 atoms, 24 k-points) to 8.0 min (96 atoms, 12 k-points) on 16 vCPUs, summing to 10 h.", "PBEsol+U single point, 2 runs (48 atoms, spin-polarised): 18 s (8 k-points) and 76 s (24 k-points) on 16 vCPUs (Intel Xeon).", "PBEsol+U relaxation (48 atoms, 8 k-points, spin-polarised, 6 steps): 2.1 min on 16 vCPUs (Intel Xeon).", "PBEsol+U single point with band energies, 2 runs (48 atoms, 24 k-points, spin-polarised): 62 s (bands at 5 k-points) and 3.0 min (bands at 34 k-points) on 16 vCPUs (Intel Xeon).", "PBEsol+U DFPT permittivity and Born charges with their ground state (48 atoms, 16 k-points, further k-points of its own for the field's response, spin-polarised): 13 min on 16 vCPUs (Intel Xeon).", "phonopy, phonon spectrum and thermal properties from given force constants (24 atoms): 5 s on 4 vCPUs (AMD EPYC).", "phonopy, phonon density of states from given force constants (24 atoms): 3 s on 4 vCPUs (AMD EPYC).", "phonopy, phonon dispersion from given force constants (24 atoms): 2 s on 4 vCPUs (AMD EPYC).", "Together these used 172 vCPU-hours."]}}